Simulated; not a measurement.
{"formula": "Ca3Cu3Ga", "space_group": "C2/m", "property": "electric field gradients and quadrupole couplings", "method": {"name": "r²SCAN", "program": "dft", "known_error": "In our tests on 74 crystals, 83 quadrupole couplings of various elements lay typically 10% from the measured ones, and within 25% four times in five, though small ones can be far off."}, "notes": ["The gradients are for atoms at rest. Vzz is the tensor's principal value of largest size. A coupling is the size of eQVzz/h, for the isotope's tabulated quadrupole moment Q (Stone, IAEA, INDC(NDS)-0833, 2021). A site's number counts its element's sites in the structure's order."], "caution": "Some of these results are doubtful; see the notes after them.", "structure": {"cell": {"a": 10.623, "b": 4.317, "c": 14.311, "beta": 110.52}, "sites": [["Ca", "4i", 0.0318, 0, 0.385], ["Ca", "4i", 0.1062, 0, 0.9229], ["Ca", "4i", 0.2525, 0, 0.2338], ["Cu", "4i", 0.3666, 0, 0.4619], ["Cu", "4i", 0.4074, 0, 0.9211], ["Cu", "4i", 0.4433, 0, 0.7635], ["Ga", "4i", 0.2529, 0, 0.5959]], "relaxed_in": "r²SCAN", "starting_structure": "a calculated one from the Alexandria database"}, "values": {"sites": {"Ca1": {"Vzz_1e21_V_per_m2": 1.55, "asymmetry": 0.32, "isotope": "43Ca", "quadrupole_coupling_size_MHz": 1.53, "highest_NQR_line_MHz": 0.325}, "Ca2": {"Vzz_1e21_V_per_m2": -1.11, "asymmetry": 0.22, "isotope": "43Ca", "quadrupole_coupling_size_MHz": 1.1, "highest_NQR_line_MHz": 0.234}, "Ca3": {"Vzz_1e21_V_per_m2": 0.83, "asymmetry": 0.13, "isotope": "43Ca", "quadrupole_coupling_size_MHz": 0.816, "highest_NQR_line_MHz": 0.175}, "Cu1": {"Vzz_1e21_V_per_m2": 2.92, "asymmetry": 0.57, "Vzz_axis": "at 77° to its shortest bond (to Ga)", "isotope": "63Cu", "quadrupole_coupling_size_MHz": 15.5, "highest_NQR_line_MHz": 8.18}, "Cu2": {"Vzz_1e21_V_per_m2": 3.07, "asymmetry": 0.99, "isotope": "63Cu", "quadrupole_coupling_size_MHz": 16.3, "highest_NQR_line_MHz": 9.4}, "Cu3": {"Vzz_1e21_V_per_m2": -3.71, "asymmetry": 0.58, "Vzz_axis": "at 35° to its shortest bond (to Cu)", "isotope": "63Cu", "quadrupole_coupling_size_MHz": 19.8, "highest_NQR_line_MHz": 10.4}, "Ga": {"Vzz_1e21_V_per_m2": 4.56, "asymmetry": 0.03, "isotope": "69Ga", "quadrupole_coupling_size_MHz": 18.8, "highest_NQR_line_MHz": 9.42}}}, "ground_state": {"method": "r²SCAN", "program": "dft", "energy_above_hull_meV_per_atom": 35, "magnetic_order": "none"}, "notes_on_the_results": {"notes": ["By Löwdin's projections, Cu1's d orbitals hold 9.73 electrons, and dxy + dx²−y² − (dxz + dyz)/2 − dz² is 0.00, with z along the axis of Vzz; Cu2's d orbitals hold 9.78 electrons, and dxy + dx²−y² − (dxz + dyz)/2 − dz² is 0.00, with z along the axis of Vzz; Cu3's d orbitals hold 9.77 electrons, and dxy + dx²−y² − (dxz + dyz)/2 − dz² is +0.02, with z along the axis of Vzz. These counts move charge from anions to cations, so they compare only between sites with like neighbours, and to about 0.03 electron. A positive imbalance makes Vzz more positive, but uneven p orbitals, which aren't counted, often outweigh it.", "At Ca1, Ca2, Ca3 and Ga, a coarser mesh of k-points may change the gradient by up to a quarter, or by 0.04 × 10²¹ V/m² where it is small.", "Where the asymmetry is near 1, Vzz's sign and axis say little."]}, "run_times": {"this_property": ["r²SCAN single point with electric field gradients, 2 runs (14 atoms): 12 s (288 k-points) and 28 s (735 k-points) on 16 vCPUs (AMD EPYC).", "r²SCAN single point (14 atoms, 288 k-points): 28 s on 16 vCPUs (AMD EPYC).", "Together these used 18 vCPU-minutes."]}}